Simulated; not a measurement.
{"formula": "AgPtTe4", "space_group": "C2/m", "property": "optical response and colour of a metal", "method": {"name": "r²SCAN+rVV10", "program": "dft", "known_error": "In our tests on 21 metals, its reflectance near 633 nm missed the measured one by 4 percentage points in the median, but by 19 to 28 in copper, TiN and AuAl₂, and in an earlier test by 38 in VN."}, "notes": ["The spectrum is that of independent particles, without local fields or spin–orbit coupling. The free electrons' damping isn't calculated, but taken as 0.1 eV. The transitions between bands are smeared by 0.1 eV, and their lifetimes, which would smooth peaks and dips, are left out.", "A reflectance is a flat surface's at normal incidence, and the colour is that of its mirror reflection in daylight. They and ε are means over polarisations. The film is free-standing and has that mean ε, and the sunlight is AM1.5G. The sphere is far smaller than the wavelength, and a value for a range is a mean over photon energy.", "The lowest plasmon is taken as the first energy at which ε₁ rises through zero with an ε₂ under 2, or under 5 if that zero is sharp. The strongest peak of energy loss can lie far higher. Over 8 eV ε₁ often grazes zero, so the plasmon can be many eV wide, and another zero could have counted. Its energy hasn't been tested against measurement."], "values": {"unscreened_plasma_energy_of_free_electrons_eV": 4.43, "least_unscreened_plasma_energy_over_polarisations_eV": 3.9, "polarisation_of_plasmon_and_onset": "in the direction in which the crystal conducts best", "lowest_plasmon_eV": 17.66, "interband_onset_eV": null, "reflectance_percent": {"450 nm": 66, "550 nm": 71, "633 nm": 72, "650 nm": 72}, "permittivity_at_633_nm": {"ε1": -17, "ε2": 23}, "interband_ε2": {"0.5 eV": 81, "0.75 eV": 60, "1 eV": 52, "1.25 eV": 51, "1.5 eV": 41, "2 eV": 21, "3 eV": 7.5, "5 eV": 5.1}, "plasmonic_quality_−ε1/ε2_at_633_nm": 0.74, "colour_CIELAB": {"L*": 88, "a*": -1, "b*": 4, "C*": 4}, "sunlight_absorbed_by_an_opaque_piece_percent": 30, "daylight_through_a_10_nm_film_percent": 22, "width_of_hyperbolic_range_eV": 0.0, "absorption_of_a_small_sphere_in_water_um2_per_um3": {"400 to 700 nm": 18, "700 to 1350 nm": 3.1}, "mean_interband_ε2_from_800_to_2500_nm": 56}, "structure": {"cell": {"a": 12.618, "b": 4.063, "c": 7.256, "beta": 124.18}, "sites": [["Ag", "2a", 0, 0, 0], ["Pt", "2d", 0, 0.5, 0.5], ["Te", "4i", 0.1302, 0, 0.7875], ["Te", "4i", 0.3555, 0, 0.6672]], "relaxed_in": "r²SCAN+rVV10", "starting_structure": "a calculated one from the Alexandria database"}, "ground_state": {"method": "r²SCAN+rVV10", "program": "dft", "energy_above_hull_meV_per_atom": 30, "magnetic_order": "none"}, "notes_on_the_results": {"notes": ["The free electrons' plasma energy is 4.43 eV (4.8 at 61° from c, 4.5 along b and 3.9 at 27° from a). The plasmon is given for light polarised in the direction in which the crystal conducts best. That polarisation's ε₁ first rises through zero at 7.85 eV, but with an ε₂ of 3.2 that is too damped to count as a plasmon. With such a loss a zero counts only if its width is under a fifth of its energy, and this one's width is 4.69 eV. The lowest zero that is sharp, or has little loss, is the plasmon at 17.66 eV.", "Up to 8 eV, the mean ε₂ of the transitions between bands has a local peak of 6.7 at 4.4 eV. For light polarised in the direction in which the crystal conducts best, the ε₂ of the transitions between bands is already over 1 at 0.3 eV, the lowest energy that is looked at, so no onset is given. A clear window, in which it stays under 1 just above the plasmon, is looked for only where the plasmon lies under 5 eV.", "At 633 nm, depending on the polarisation, the reflectance runs from 71 to 74%, a contrast of 3 points.", "The absorption of a small sphere of it in water has no strong, clear peak between 0.5 and 5 eV, but rises to 93 μm² per μm³ by 5 eV. The sphere's plasmon needs ε₁ near −3.5 and a small ε₂.", "From 5.56 eV to 6.68 eV, ε₁ is negative for one polarisation and positive for another, and that is the widest of several such stretches. But to count as hyperbolic it has to be larger in size than ε₂ in both, and no such range is 0.05 eV wide. Within that stretch it comes nearest at 6.28 eV, where ε is −0.97 + 3.7i at 49° from a and 0.71 + 5.0i along b."]}, "run_times": {"this_property": ["r²SCAN+rVV10 single point with independent-particle optics (6 atoms, 432 k-points, 216-point k-mesh for the optics, 100 bands, k·p interpolation between the k-points): 90 s on 4 vCPUs (AMD EPYC)."]}}